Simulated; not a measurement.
{"formula": "Pt3Te8", "space_group": "R-3", "property": "orbital make-up of the electronic states", "method": {"name": "r²SCAN+rVV10, with Löwdin's projections of the states", "program": "our DFT code", "known_error": "In our tests on 61 crystals, our DFT code and VASP agreed within 0.05 eV on a centre and 1 point on a share nine times in ten, but another choice of orbitals often changes a share by 10 to 60% of itself, and typically moves a centre by 0.1 eV, or by 0.3 for an early metal's d and 0.7 for a metal's p."}, "notes": ["Our DFT code projects the states on free atoms' orbitals, made orthogonal by Löwdin's method, and our own script averages over energy, so counts and shares are approximate.", "A shell's centre is the mean energy of the middle 80% of its filled states, over all its element's atoms, and its marks are the means around their 10% and 90% points. Its count includes its share of the bonds, so a formally empty shell has one too.", "Energies are from the Fermi level, and states are counted down to −12 eV, or −17 for Te 5s and Te 5p. A shell may have gaps between its marks, so its centre is a mean and needn't be a level. Weight in a distant band can pull a mark far out, and the centre too.", "Densities of states are of both spins, and are converged to about 5%, except beside narrow peaks and in dips. Those at the Fermi level are averaged over about 0.1 eV, so beside a steep edge they take in its tail.", "The rest of the states lies in shells that aren't named, such as most elements' outer s, or in no orbital, as between the atoms. Most metals' empty p shells aren't projected on, so their neighbours' counts and shares take in part of that weight.", "These states are calculated without spin–orbit coupling, which would split Pt 5d and Te 5p."], "values": {"filled_shells": {"Pt 5d": {"electrons_per_atom": 8.9, "centre_eV": -4.19, "lower_mark_eV": -6.0, "upper_mark_eV": -2.3}, "Te 5s": {"electrons_per_atom": 1.9, "centre_eV": -11.98, "lower_mark_eV": -13.6, "upper_mark_eV": -6.5}, "Te 5p": {"electrons_per_atom": 4.0, "centre_eV": -3.93, "lower_mark_eV": -6.9, "upper_mark_eV": -1.1}}, "states_at_the_fermi_level_per_eV_per_atom": 0.51, "mean_states_per_eV_per_atom_in_ranges_from_the_fermi_level": {"−1.5 to 0 eV": 0.4, "−0.3 to 0 eV": 0.47, "0 to 0.3 eV": 0.57, "0 to 1.5 eV": 0.61}, "shares_at_the_fermi_level_percent": {"Te 5p": 70, "Pt 5d": 20, "Te 5s": 5, "the rest": 5}, "states_at_the_fermi_level_per_eV_per_atom_of_its_element": {"Pt 5d": 0.37, "Te 5s": 0.037, "Te 5p": 0.49}}, "structure": {"cell": {"a": 9.381, "c": 10.864}, "sites": [["Pt", "9d", 0.5, 0, 0.5], ["Te", "6c", 0, 0, 0.1382], ["Te", "18f", 0.0042, 0.2466, 0.6091]], "relaxed_in": "r²SCAN+rVV10", "starting_structure": "a calculated one from the Alexandria database"}, "ground_state": {"method": "r²SCAN+rVV10", "program": "our DFT code", "energy_above_hull_meV_per_atom": 84, "magnetic_order": "none"}, "notes_on_the_results": {"notes": ["Within 1.5 eV of the Fermi level the density of states, per eV and atom and averaged over about 0.1 eV, is highest (0.87) at the upper end of that range. Within 1.5 eV of the Fermi level it is lowest (0.32) at −0.70 eV."]}, "run_times": {"this_property": ["Our DFT code, r²SCAN+rVV10 single point with density of states (11 atoms, 6×6×6 k-mesh, 10×10×10 k-mesh for the density of states): 36 s on 16 vCPUs (AMD EPYC)."]}}